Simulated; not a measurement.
{"formula": "TiNb11", "space_group": "Cmmm", "property": "relaxed structure and formation energy", "method": {"name": "r²SCAN", "program": "dft", "known_error": "On alloys and other crystals with few anions or none in our tests, it missed measured formation enthalpies by 0.05 eV per atom and volumes by 1.5% on average. Its competing phases and elements may have used one too. Put on one zero, their energies agreed within 0.13 meV per atom in nine of ten, but about one magnetic run in fifty ended in another state."}, "notes": ["A learned potential took the relaxation's first steps, and DFT finished it. No distortion of lower symmetry was looked for, except any that an order of spins or orbitals brings, so the crystal may be unstable against one.", "The hull is built from a list of measured and predicted phases of these elements, in the same method. Most of those were relaxed by a learned potential and then loosely by DFT, which in a few left the potential's cell as it was.", "In our tests the cohesive energies of 22 transition metals missed by 0.4 eV per atom on average, and a compound carries its elements' errors in proportion.", "The states at the Fermi level are averaged over about 0.1 eV.", "A label such as Nb1 counts that element's sites, in the structure's order.", "The formation energy is relative to ω-Ti (lower in r²SCAN than its usual form) and bcc Nb.", "Our list of phases has no other structure of this formula, so none was compared."], "structure": {"cell": {"a": 4.662, "b": 13.998, "c": 6.596}, "sites": [["Ti", "2a", 0, 0, 0], ["Nb", "2d", 0, 0, 0.5], ["Nb", "4i", 0, 0.3371, 0], ["Nb", "4j", 0, 0.3339, 0.5], ["Nb", "4l", 0, 0.5, 0.2542], ["Nb", "8n", 0, 0.1684, 0.2496]], "relaxed_in": "r²SCAN", "before_relaxation": {"source": "a guess, made by putting other elements into another crystal's structure, and relaxing or resizing it with learned potentials", "space_group": "Cmmm", "cell": {"a": 4.683, "b": 14.047, "c": 6.624}, "sites": [["Ti", "2a", 0, 0, 0], ["Nb", "2d", 0, 0, 0.5], ["Nb", "4i", 0, 0.3364, 0], ["Nb", "4j", 0, 0.3335, 0.5], ["Nb", "4l", 0, 0.5, 0.2541], ["Nb", "8n", 0, 0.1678, 0.2505]]}}, "values": {"formation_energy_eV_per_atom": 0.011, "energy_above_hull_meV_per_atom": 11, "cohesive_energy_eV_per_atom": 6.28, "band_gap_eV": 0.0, "states_at_fermi_level_per_eV_per_atom": 1.5, "unenhanced_sommerfeld_coefficient_mJ_per_K2_per_mol_of_atoms": 3.54, "density_g_per_cm3": 8.25, "volume_Å3_per_atom": 17.94, "magnetic_order": "none", "list_of_orders": [{"order": "spins opposed in all of the Ti–Ti pairs at 7.36 Å (0.4 μB on Ti)", "energy_meV_per_magnetic_atom": -4.2}, {"order": "parallel spins (0.3 μB on Ti)", "energy_meV_per_magnetic_atom": -3.2}, {"order": "no moments", "energy_meV_per_magnetic_atom": 0}], "dimensions_of_bonding": 3, "is_polar": false, "nearest_neighbours_Å": {"Nb–Nb": 2.83, "Ti–Nb": 2.87}, "neighbours": {"Ti": "14 Nb (8 at 2.87 to 2.88 and 6 at 3.26 to 3.30 Å)", "Nb1": "12 Nb (4 at 2.84, 4 at 2.88 and 4 at 3.29 Å) and 2 Ti at 3.30 Å", "Nb2": "12 Nb (8 at 2.83 to 2.88 and 4 at 3.30 to 3.37 Å) and 2 Ti at 3.26 Å", "Nb3": "14 Nb (8 at 2.83 to 2.86 and 6 at 3.29 to 3.31 Å)", "Nb4": "12 Nb (6 at 2.83 to 2.84 and 6 at 3.24 to 3.35 Å) and 2 Ti at 2.87 Å", "Nb5": "13 Nb (7 at 2.84 to 2.88 and 6 at 3.26 to 3.32 Å) and 1 Ti at 2.88 Å"}, "lowest_mixture_of_other_formulas": [{"formula": "Nb", "share_of_atoms": 0.917}, {"formula": "Ti", "share_of_atoms": 0.083}], "energy_above_that_mixture_meV_per_atom": 11}, "notes_on_the_results": {"notes": ["The relaxed crystal is itself among the listed phases, one built by analogy with a form of TiNb₆Mo₅.", "This is the lowest state found from 14 collinear starts. The list's distances and energies, per Ti, are from rougher runs with fewer k-points, on the structure relaxed from parallel spins. With the two compared states relaxed and with the full k-points, the lowest of them loses its moments."]}, "run_times": {"relaxation_and_ground_state": ["The learned potential PET-MAD, first guess at the structure, which DFT may not use (12 atoms): 13 s on 4 vCPUs (AMD EPYC).", "r²SCAN single point, 15 runs (12 atoms): from 10 s (160 k-points, light settings) to 81 s (144 k-points, spin-polarised, light settings) on 4 vCPUs, summing to 6.6 min.", "r²SCAN single point, 12 runs: from 10 s (12 atoms, 432 k-points) to 48 s (24 atoms, 216 k-points, spin-polarised) on 16 vCPUs (AMD EPYC), summing to 5.2 min.", "r²SCAN relaxation, 4 runs: from 20 s (12 atoms, 432 k-points, 4 steps) to 38 s (24 atoms, 216 k-points, 4 steps) on 16 vCPUs (AMD EPYC), summing to 1.9 min.", "r²SCAN single point (24 atoms, 72 k-points, spin-polarised, light settings): 61 s on 16 vCPUs (AMD EPYC).", "r²SCAN single point with band energies (12 atoms, 192 k-points, bands at 188 k-points): 12 s on 16 vCPUs (AMD EPYC).", "Together these used 2.7 vCPU-hours."]}}